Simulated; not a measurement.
{"material": "CrB on diamond(110)", "family": "contacts to diamond", "design": {"semiconductor": "diamond", "face": "(110)", "contact": "CrB", "termination": null}, "name": "CrB on diamond(110)", "semiconductor": "diamond", "semiconductor_face": "(110)", "contact": "CrB", "contact_structure": "relaxed from COD 9008948", "contact_space_group": "Cmcm", "spin": "none, so any magnetic order is left out", "terminating_element": null, "segregated_element": null, "method": "Periodic cells of alternating semiconductor and contact, each with two interfaces and its own orientation of the contact, which takes the strain. The learned potential PET-MAD chose each cell's endings and arrangement. Our DFT code then relaxed all but the semiconductor's middle in r²SCAN (PAW, 480 eV). A barrier joins r²SCAN's Fermi level to the bulk's HSE06 band edges through the electrostatic potential in that middle, with spin–orbit coupling in the valence edge. It and the interface energy are means of the cell's two interfaces. The interface energy is against the bulk semiconductor and the strained contact, whose strain energy is the learned potential's, at the chemical potentials given, which are in the middle of any range that is left free, and against the pure element for any added atoms. That with no reservoir has each cell at the potentials that favour it least, of those that the two crystals allow. A relaxation has settled once its forces are under 0.12 eV/Å and the next step promises under 0.03 eV, or once they are under 0.35 eV/Å and two steps have gained under 0.03 eV.", "check_against_measurements": {"summary": "This method failed its comparison with measurements on such contacts. Against published hole barriers of 38 contacts on bare or terminated diamond, it was 0.62 eV off (root mean square), and 0.31 eV too high on average. The difference between two contacts or terminations was 0.66 eV off, which ties with the 0.67 eV of predicting none. Compounds and interface energies are unchecked. That comparison came before terminated faces were made to keep their order, and a rerun of most of those cases was no better. The calculated gap is 5.30 eV, against a measured 5.47 (as quoted by Baumann and Nemanich, Journal of Applied Physics 83, 2072, 1998). So these values are this method's, and aren't known to be a real contact's.", "properties": {}}, "notes": ["with one cell, the barrier is that of the arrangement found, and another search could give a different one", "every interface is clean and at 0 K; the search lets the outer 3 to 4 Å of each crystal mix, which for a reactive metal can take up most or all of the contact, as that may be only 11 Å thick", "the search is short and can miss the lowest arrangement, and the barriers have no image lowering or band bending", "the k-mesh is shifted to leave out the zone's centre, so states at a band's very edge aren't sampled; a negative barrier means that the Fermi level lies in the band, and its size is rough", "VASP supplied the band edges' small steps from the k-mesh to the true extrema, and the spin–orbit shift"], "electron_barrier_eV": 4.36, "hole_barrier_eV": 0.94, "hse06_band_gap_eV": 5.3, "interface_energy_J_per_m2": 4.56, "interface_energy_with_no_reservoir_J_per_m2": 5.29, "values_are": "means over the cells", "cells_without_a_result": 0, "barrier_standard_error_eV": 0.25, "barrier_standard_error_is": "from the difference between a cell's two interfaces", "chemical_potentials_against_the_elements_eV": {"C": 0.0, "Cr": -0.54, "B": -0.54}, "cells": [{"contact_face": "(110)", "contact_strains_percent": [0.2, -1.1], "area_angstrom2": 35.9, "formula": "C92B24Cr30", "electron_barrier_eV": 4.36, "hole_barrier_eV": 0.94, "interface_energy_J_per_m2": 4.56, "rough_electron_barriers_at_the_semiconductors_upper_and_lower_faces_from_the_field_in_its_middle_eV": [4.61, 4.11], "k_mesh": [6, 4, 1], "largest_force_eV_per_angstrom": 0.261, "relaxation_settled": true, "thickest_mixed_layer_angstrom": 0.0, "contact_atoms": 54, "contact_atoms_over_3.6_angstrom_from_the_semiconductors": 29, "structure_from_the_learned_potential": {"lattice_angstrom": [[5.035, 0.0, 0.0], [0.0, 7.121, 0.0], [1.29, -0.37, 27.722]], "species": ["Cr", "Cr", "Cr", "B", "B", "B", "B", "B", "B", "Cr", "Cr", "Cr", "Cr", "Cr", "Cr", "C", "C", "C", "C", "C", "C", "C", "C", "C", "C", "C", "C", "C", "C", "C", "C", "C", "C", "C", "C", "C", "C", "C", "C", "C", "C", "C", "C", "C", "C", "C", "C", "C", "C", "C", "C", "C", "C", "C", "C", "C", "C", "C", "C", "C", "C", "C", "C", "C", "C", "C", "C", "C", "C", "C", "C", "C", "C", "C", "C", "C", "C", "C", "C", "C", "C", "C", "C", "C", "C", "C", "C", "C", "C", "C", "C", "C", "C", "C", "C", "C", "C", "C", "C", "C", "C", "C", "C", "C", "C", "C", "C", "Cr", "Cr", "Cr", "Cr", "Cr", "Cr", "B", "B", "B", "B", "B", "B", "Cr", "Cr", "Cr", "Cr", "Cr", "Cr", "B", "B", "B", "B", "B", "B", "Cr", "Cr", "Cr", "Cr", "Cr", "Cr", "B", "B", "B", "B", "B", "B", "Cr", "Cr", "Cr"], "cartesian_positions_angstrom": [[4.753, 3.761, -11.068], [1.397, 1.373, -11.066], [3.075, 6.118, -11.05], [3.096, 2.573, -10.33], [4.784, 0.199, -10.264], [1.383, 4.96, -10.222], [3.142, 0.824, -10.0], [1.464, 3.199, -9.929], [4.818, 5.6, -9.928], [3.147, 4.37, -9.144], [4.77, 2.029, -9.072], [1.382, 6.64, -8.774], [2.284, 1.932, -8.524], [3.81, 6.742, -8.466], [0.373, 4.239, -8.431], [3.791, 5.31, -6.952], [3.765, 1.808, -6.944], [2.513, 6.183, -6.915], [0.018, 2.648, -6.933], [1.242, 5.367, -6.921], [0.01, 6.221, -6.886], [1.265, 1.823, -6.828], [2.514, 2.634, -6.796], [2.513, 7.122, -5.677], [3.783, 4.437, -5.683], [3.772, 0.869, -5.689], [1.254, 0.864, -5.666], [5.031, 3.571, -5.676], [1.255, 4.448, -5.67], [2.517, 3.592, -5.666], [5.031, 0.01, -5.661], [3.772, 1.782, -4.413], [2.521, 6.235, -4.407], [3.774, 5.345, -4.41], [5.03, 2.664, -4.409], [1.259, 5.342, -4.4], [-0.003, 6.232, -4.399], [1.252, 1.778, -4.404], [2.513, 2.67, -4.399], [0.0, 0.0, -3.147], [3.777, 4.451, -3.147], [0.0, 3.561, -3.147], [3.777, 0.89, -3.147], [2.518, 0.0, -3.147], [1.259, 4.451, -3.147], [2.518, 3.561, -3.147], [1.259, 0.89, -3.147], [1.259, 1.78, -1.888], [0.0, 6.231, -1.888], [1.259, 5.341, -1.888], [0.0, 2.67, -1.888], [3.777, 1.78, -1.888], [2.518, 6.231, -1.888], [3.777, 5.341, -1.888], [2.518, 2.67, -1.888], [2.518, 3.561, -0.629], [1.259, 0.89, -0.629], [2.518, 0.0, -0.629], [1.259, 4.451, -0.629], [0.0, 3.561, -0.629], [3.777, 0.89, -0.629], [0.0, 0.0, -0.629], [3.777, 4.451, -0.629], [3.777, 5.341, 0.629], [2.518, 2.67, 0.629], [3.777, 1.78, 0.629], [2.518, 6.231, 0.629], [1.259, 5.341, 0.629], [0.0, 2.67, 0.629], [1.259, 1.78, 0.629], [0.0, 6.231, 0.629], [0.0, 0.0, 1.888], [3.777, 4.451, 1.888], [0.0, 3.561, 1.888], [3.777, 0.89, 1.888], [2.518, 0.0, 1.888], [1.259, 4.451, 1.888], [2.518, 3.561, 1.888], [1.259, 0.89, 1.888], [1.259, 1.78, 3.147], [0.0, 6.231, 3.147], [1.259, 5.341, 3.147], [0.0, 2.67, 3.147], [3.777, 1.78, 3.147], [2.518, 6.231, 3.147], [3.777, 5.341, 3.147], [2.518, 2.67, 3.147], [3.778, 0.88, 4.348], [5.032, 0.006, 4.354], [1.257, 0.883, 4.399], [2.524, 0.008, 4.397], [3.778, 4.436, 4.437], [5.039, 3.582, 4.436], [1.256, 4.441, 4.437], [2.524, 3.572, 4.431], [3.789, 1.752, 5.575], [5.03, 6.262, 5.579], [1.245, 1.808, 5.587], [2.532, 6.212, 5.604], [5.03, 2.649, 5.659], [2.525, 2.596, 5.655], [3.782, 5.364, 5.664], [1.257, 5.412, 5.666], [3.962, 0.971, 6.816], [4.89, 7.052, 6.82], [2.657, 3.023, 7.084], [1.117, 4.978, 7.09], [4.411, 4.013, 7.547], [0.93, 1.649, 7.609], [2.889, 6.394, 7.627], [1.899, 4.013, 8.496], [3.461, 1.719, 8.503], [0.319, 6.289, 8.508], [0.163, 2.812, 9.208], [3.592, 5.175, 9.213], [1.874, 0.436, 9.224], [0.232, 1.063, 9.598], [3.646, 3.48, 9.629], [2.014, 5.842, 9.641], [1.888, 2.246, 10.432], [0.25, 4.608, 10.436], [3.614, 6.996, 10.435], [1.054, 6.975, 11.194], [2.735, 4.594, 11.207], [4.4, 2.223, 11.198], [4.385, 5.766, 11.99], [1.02, 3.389, 11.996], [2.7, 1.019, 11.986], [4.443, 4.028, 12.354], [1.081, 1.653, 12.35], [2.768, 6.406, 12.345], [2.735, 2.824, 13.14], [4.418, 0.452, 13.142], [1.061, 5.199, 13.14], [1.864, 0.423, 13.918], [3.539, 5.172, 13.921], [0.183, 2.798, 13.921], [0.151, 6.334, 14.717], [1.832, 3.965, 14.716], [3.514, 1.593, 14.717], [0.216, 4.605, 15.077], [1.905, 2.233, 15.078], [3.578, 6.976, 15.081], [3.55, 3.419, 15.854], [0.218, 1.024, 15.83], [1.872, 5.778, 15.842]]}, "structure_relaxed_in_r2scan": {"lattice_angstrom": [[5.035, 0.0, 0.0], [0.0, 7.121, 0.0], [1.303, -0.594, 27.751]], "species": ["Cr", "Cr", "Cr", "B", "B", "B", "B", "B", "B", "Cr", "Cr", "Cr", "Cr", "Cr", "Cr", "C", "C", "C", "C", "C", "C", "C", "C", "C", "C", "C", "C", "C", "C", "C", "C", "C", "C", "C", "C", "C", "C", "C", "C", "C", "C", "C", "C", "C", "C", "C", "C", "C", "C", "C", "C", "C", "C", "C", "C", "C", "C", "C", "C", "C", "C", "C", "C", "C", "C", "C", "C", "C", "C", "C", "C", "C", "C", "C", "C", "C", "C", "C", "C", "C", "C", "C", "C", "C", "C", "C", "C", "C", "C", "C", "C", "C", "C", "C", "C", "C", "C", "C", "C", "C", "C", "C", "C", "C", "C", "C", "C", "Cr", "Cr", "Cr", "Cr", "Cr", "Cr", "B", "B", "B", "B", "B", "B", "Cr", "Cr", "Cr", "Cr", "Cr", "Cr", "B", "B", "B", "B", "B", "B", "Cr", "Cr", "Cr", "Cr", "Cr", "Cr", "B", "B", "B", "B", "B", "B", "Cr", "Cr", "Cr"], "cartesian_positions_angstrom": [[4.749, 3.986, -11.037], [1.392, 1.6, -11.072], [3.072, 6.324, -11.037], [3.084, 2.798, -10.332], [4.797, 0.43, -10.249], [1.39, 5.199, -10.184], [3.175, 1.046, -10.037], [1.49, 3.426, -9.925], [4.83, 5.847, -9.891], [3.156, 4.596, -9.111], [4.762, 2.291, -9.125], [1.268, 7.017, -8.606], [2.283, 2.052, -8.554], [3.807, 7.021, -8.426], [0.372, 4.396, -8.46], [3.78, 5.349, -6.985], [3.767, 1.806, -6.937], [2.51, 6.215, -6.93], [0.014, 2.636, -6.938], [1.254, 5.365, -6.906], [0.028, 6.253, -6.893], [1.244, 1.779, -6.844], [2.506, 2.624, -6.788], [2.519, 7.117, -5.672], [3.783, 4.452, -5.695], [3.774, 0.881, -5.678], [1.259, 0.872, -5.652], [5.034, 3.572, -5.692], [1.254, 4.46, -5.665], [2.515, 3.592, -5.671], [5.032, 0.009, -5.649], [3.77, 1.788, -4.411], [2.52, 6.226, -4.41], [3.781, 5.343, -4.414], [5.033, 2.668, -4.416], [1.255, 5.342, -4.4], [-0.002, 6.231, -4.399], [1.262, 1.782, -4.399], [2.517, 2.682, -4.402], [0.0, 0.0, -3.147], [3.777, 4.451, -3.147], [0.0, 3.561, -3.147], [3.777, 0.89, -3.147], [2.518, 0.0, -3.147], [1.259, 4.451, -3.147], [2.518, 3.561, -3.147], [1.259, 0.89, -3.147], [1.259, 1.78, -1.888], [0.0, 6.231, -1.888], [1.259, 5.341, -1.888], [0.0, 2.67, -1.888], [3.777, 1.78, -1.888], [2.518, 6.231, -1.888], [3.777, 5.341, -1.888], [2.518, 2.67, -1.888], [2.518, 3.561, -0.629], [1.259, 0.89, -0.629], [2.518, 0.0, -0.629], [1.259, 4.451, -0.629], [0.0, 3.561, -0.629], [3.777, 0.89, -0.629], [0.0, 0.0, -0.629], [3.777, 4.451, -0.629], [3.777, 5.341, 0.629], [2.518, 2.67, 0.629], [3.777, 1.78, 0.629], [2.518, 6.231, 0.629], [1.259, 5.341, 0.629], [0.0, 2.67, 0.629], [1.259, 1.78, 0.629], [0.0, 6.231, 0.629], [0.0, 0.0, 1.888], [3.777, 4.451, 1.888], [0.0, 3.561, 1.888], [3.777, 0.89, 1.888], [2.518, 0.0, 1.888], [1.259, 4.451, 1.888], [2.518, 3.561, 1.888], [1.259, 0.89, 1.888], [1.259, 1.78, 3.147], [0.0, 6.231, 3.147], [1.259, 5.341, 3.147], [0.0, 2.67, 3.147], [3.777, 1.78, 3.147], [2.518, 6.231, 3.147], [3.777, 5.341, 3.147], [2.518, 2.67, 3.147], [3.777, 0.884, 4.365], [5.033, 0.012, 4.362], [1.255, 0.881, 4.412], [2.524, 0.01, 4.413], [3.777, 4.436, 4.433], [5.035, 3.577, 4.427], [1.253, 4.446, 4.439], [2.519, 3.57, 4.436], [3.792, 1.755, 5.585], [5.028, 6.262, 5.584], [1.235, 1.815, 5.61], [2.536, 6.203, 5.622], [5.024, 2.661, 5.645], [2.524, 2.605, 5.671], [3.789, 5.363, 5.651], [1.255, 5.405, 5.667], [3.963, 0.982, 6.84], [4.879, 7.039, 6.838], [2.682, 3.044, 7.11], [1.112, 4.958, 7.103], [4.42, 4.002, 7.589], [0.975, 1.591, 7.635], [2.889, 6.43, 7.63], [1.894, 4.01, 8.529], [3.465, 1.734, 8.528], [0.336, 6.26, 8.526], [0.183, 2.792, 9.22], [3.604, 5.187, 9.221], [1.889, 0.431, 9.226], [0.243, 1.055, 9.61], [3.66, 3.485, 9.646], [2.038, 5.844, 9.639], [1.886, 2.248, 10.449], [0.261, 4.606, 10.459], [3.627, 6.99, 10.452], [1.065, 6.95, 11.188], [2.732, 4.58, 11.209], [4.392, 2.219, 11.204], [4.386, 5.756, 12.018], [1.016, 3.375, 12.035], [2.699, 1.004, 12.013], [4.446, 4.024, 12.378], [1.08, 1.644, 12.372], [2.777, 6.398, 12.368], [2.743, 2.822, 13.168], [4.425, 0.44, 13.163], [1.063, 5.196, 13.172], [1.872, 0.417, 13.944], [3.544, 5.164, 13.953], [0.191, 2.79, 13.953], [0.158, 6.329, 14.748], [1.834, 3.955, 14.745], [3.523, 1.587, 14.739], [0.227, 4.603, 15.109], [1.919, 2.234, 15.108], [3.587, 6.972, 15.109], [3.557, 3.42, 15.896], [0.228, 1.018, 15.86], [1.884, 5.759, 15.882]]}}], "notes_on_the_results": {"notes": ["the search could add or remove atoms at the chemical potentials given, as if from a reservoir, and the interface energy includes what that gained; had the two crystals been their only source, with pure elements left over, the same cells would give 5.29 J/m², or less if those elements reacted in turn"]}, "run_times": ["structure search with the learned potential PET-MAD, 3 runs (114 to 166 atoms): 753 to 1,386 s each on 16 vCPUs (AMD EPYC).", "r²SCAN relaxation in our DFT code (146 atoms): 241 s on 16 vCPUs (AMD EPYC).", "r²SCAN single point in our DFT code (146 atoms): 377 s on 16 vCPUs (AMD EPYC)."]}